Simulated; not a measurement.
{"formula": "Ti4InC3", "space_group": "P6_3/mmc", "property": "electric field gradients and quadrupole couplings", "method": {"name": "r²SCAN", "program": "dft", "known_error": "In our tests on 74 crystals, 83 quadrupole couplings of various elements lay typically 10% from the measured ones, and within 25% four times in five, though small ones can be far off."}, "notes": ["The gradients are for atoms at rest. Vzz is the tensor's principal value of largest size. A coupling is the size of eQVzz/h, for the isotope's tabulated quadrupole moment Q (Stone, IAEA, INDC(NDS)-0833, 2021). A site's number counts its element's sites in the structure's order.", "Spin–orbit coupling is left out, which can move the gradients at and beside In. In our tests it moved some heavy elements' by next to nothing, and Bi's in Bi₂Se₃ by over half."], "structure": {"cell": {"a": 3.11, "c": 24.022}, "sites": [["Ti", "4e", 0, 0, 0.1484], ["Ti", "4f", "1/3", "2/3", 0.0494], ["In", "2c", "1/3", "2/3", 0.25], ["C", "2a", 0, 0, 0], ["C", "4f", "1/3", "2/3", 0.6058]], "relaxed_in": "r²SCAN", "starting_structure": "a calculated one from the Open Quantum Materials Database"}, "values": {"sites": {"Ti1": {"Vzz_1e21_V_per_m2": 3.56, "asymmetry": 0.0, "isotope": "49Ti", "quadrupole_coupling_size_MHz": 21.3, "highest_NQR_line_MHz": 4.56}, "Ti2": {"Vzz_1e21_V_per_m2": -0.05, "asymmetry": 0.0, "isotope": "49Ti", "quadrupole_coupling_size_MHz": 0.269, "highest_NQR_line_MHz": 0.058}, "In": {"Vzz_1e21_V_per_m2": -21.9, "asymmetry": 0.0, "Vzz_axis": "along c", "isotope": "115In", "quadrupole_coupling_size_MHz": 409, "highest_NQR_line_MHz": 68.2}, "C1": {"Vzz_1e21_V_per_m2": 0.54, "asymmetry": 0.0}, "C2": {"Vzz_1e21_V_per_m2": 0.53, "asymmetry": 0.0}}}, "ground_state": {"method": "r²SCAN", "program": "dft", "energy_above_hull_meV_per_atom": 1, "magnetic_order": "none"}, "notes_on_the_results": {"notes": ["By Löwdin's projections, In's p orbital along the axis of Vzz holds 1.07 electrons, and the two across it 0.67 each on average. These counts move charge from anions to cations, so they compare only between sites with like neighbours, and to about 0.03 electron. In our tests such counts followed large changes of a gradient, but not always those of about 10%.", "At Ti1, Ti2, C1 and C2, a coarser mesh of k-points may change the gradient by up to a quarter, or by 0.04 × 10²¹ V/m² where it is small."]}, "run_times": {"this_property": ["r²SCAN single point with electric field gradients (16 atoms, 1,200 k-points): 8 s on 16 vCPUs (AMD EPYC).", "r²SCAN single point with electric field gradients (16 atoms, 512 k-points): 18 s on 4 vCPUs (AMD EPYC).", "r²SCAN single point (16 atoms, 512 k-points): 26 s on 4 vCPUs (AMD EPYC).", "Together these used 5.1 vCPU-minutes."]}}